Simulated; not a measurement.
{"formula": "C14H10N2O5Zn", "space_group": "P2/c", "property": "relaxed structure and formation energy", "method": {"name": "r²SCAN+rVV10", "program": "dft", "known_error": "On molecular and organic crystals with hydrogen in our tests, none with a Hubbard U, it put 14 formation energies 0.1 eV per atom below their measured enthalpies, and made volumes 5% too small, on average. Its competing phases and elements may have used one too. Put on one zero, their energies agreed within 0.13 meV per atom in nine of ten, but about one magnetic run in fifty ended in another state."}, "notes": ["The hull is built from a list of measured and predicted phases of these elements, in the same method. Most of those were relaxed by a learned potential and then loosely by DFT, which in a few left the potential's cell as it was.", "The formation energy leaves out zero-point energy, which matters with so much hydrogen.", "An organic compound can lie far above the hull and still keep, since its bonds change only over high barriers.", "The groups are judged by their atoms' distances, and leave out bonds to metals.", "A label such as H1 counts that element's sites, in the structure's order.", "The formation energy is relative to N₂ molecules, H₂ molecules, hcp Zn, graphite and O₂ molecules.", "Our list of phases has no other structure of this formula, so none was compared.", "The gap in r²SCAN+rVV10 is typically 20 to 30% too narrow, by our tests."], "values": {"formation_energy_eV_per_atom": -0.327, "energy_above_hull_meV_per_atom": 231, "cohesive_energy_eV_per_atom": 5.23, "band_gap_eV": 1.95, "gap_is_direct": false, "least_direct_gap_eV": 1.97, "density_g_per_cm3": 1.85, "volume_Å3_per_atom": 9.88, "magnetic_order": "none", "covalent_groups_of_non_metals_per_formula_unit": {"C14H8N2O4": 1, "H2O": 1}, "dimensions_of_bonding": 2, "is_polar": false, "nearest_neighbours_Å": {"H–O": 0.99, "H–C": 1.08, "N–N": 1.26, "C–O": 1.27, "C–C": 1.39, "Zn–O": 1.95}, "neighbours": {"N": "1 N at 1.26 Å and 1 C at 1.41 Å (N–N–C 115°)", "H1": "1 O at 0.99 Å, facing 1 O at 1.63 Å (O–H···O 161°)", "H2, H3, H4 and H5": "1 C at 1.08 Å", "Zn": "5 O (2 at 1.95, 1 at 1.97 and 2 at 2.15 Å)", "C1": "2 O at 1.27 Å (123° apart) and 1 C at 1.49 Å", "C2": "3 C (1 at 1.39, 1 at 1.40 and 1 at 1.49 Å)", "C3, C4, C5 and C7": "1 H at 1.08 Å and 2 C at 1.39 to 1.40 Å (C–C–C 120°)", "C6": "2 C at 1.39 and 1.40 Å and 1 N at 1.41 Å", "O1": "2 H at 0.99 Å (104° apart) and 1 Zn at 1.97 Å", "O2 and O3": "1 C at 1.27 Å and 1 Zn at 1.95 to 2.15 Å (C–O–Zn 118 to 122°)"}, "lowest_mixture_of_other_formulas": [{"formula": "(NH4)2CO3·H2O", "space_group": "Pnma", "share_of_atoms": 0.531, "formation_energy_eV_per_atom": -0.855, "structure_is_from": "OQMD"}, {"formula": "C", "share_of_atoms": 0.406}, {"formula": "ZnO", "space_group": "P6_3mc", "share_of_atoms": 0.062, "formation_energy_eV_per_atom": -1.665, "structure_is_from": "the Materials Project"}], "energy_above_that_mixture_meV_per_atom": 231}, "structure": {"cell": {"a": 14.438, "b": 6.375, "c": 6.872, "beta": 92.32}, "sites": [["N", "4g", 0.4602, 0.0347, 0.4785], ["H", "4g", 0.0286, 0.4076, 0.8481], ["H", "4g", 0.1754, 0.4722, 0.0578], ["H", "4g", 0.2904, 0.1204, 0.3953], ["H", "4g", 0.3341, 0.3927, 0.634], ["H", "4g", 0.4701, 0.3734, 0.099], ["Zn", "2e", 0, 0.1887, 0.25], ["C", "4g", 0.128, 0.0842, 0.9281], ["C", "4g", 0.2228, 0.1681, 0.9701], ["C", "4g", 0.2354, 0.3731, 0.038], ["C", "4g", 0.2994, 0.0389, 0.9474], ["C", "4g", 0.3244, 0.448, 0.0819], ["C", "4g", 0.3882, 0.1128, 0.9957], ["C", "4g", 0.4006, 0.3191, 0.0622], ["O", "2e", 0, 0.4971, 0.25], ["O", "4g", 0.0579, 0.1939, 0.9668], ["O", "4g", 0.1213, 0.097, 0.3537]], "relaxed_in": "r²SCAN+rVV10", "before_relaxation": {"source": "a measured one from the Crystallography Open Database", "space_group": "P2/c", "cell": {"a": 14.424, "b": 6.34, "c": 7.234, "beta": 92.51}, "sites": [["N", "4g", 0.4606, 0.0347, 0.4789], ["H", "4g", 0.021, 0.435, 0.838], ["H", "4g", 0.1852, 0.4621, 0.0653], ["H", "4g", 0.2906, 0.0911, 0.4038], ["H", "4g", 0.3338, 0.4156, 0.6357], ["H", "4g", 0.46, 0.369, 0.0979], ["Zn", "2e", 0, 0.1845, 0.25], ["C", "4g", 0.1268, 0.0934, 0.9312], ["C", "4g", 0.2225, 0.1732, 0.9768], ["C", "4g", 0.236, 0.3753, 0.0473], ["C", "4g", 0.299, 0.0438, 0.9523], ["C", "4g", 0.3251, 0.448, 0.0908], ["C", "4g", 0.3878, 0.1155, 0.9999], ["C", "4g", 0.4005, 0.3197, 0.068], ["O", "2e", 0, 0.495, 0.25], ["O", "4g", 0.0577, 0.2011, 0.9762], ["O", "4g", 0.1196, 0.0788, 0.346]]}}, "measured": ["Measured at an unlisted temperature: a = 14.424 Å, b = 6.340 Å, c = 7.234 Å and β = 92.51° (Liu and Zhao, Acta Crystallographica C, 2013; COD 2018756). The relaxed volume is 4.4% smaller. In the measured cell, the relaxed fractional coordinates put every atom but H within 0.13 Å of its measured place, and every H within 0.22 Å. A measured place of H is often rough, above all where it was found with X-rays, which hardly see H and put it too near the atom that it is bonded to."], "notes_on_the_results": {"notes": ["DFT reaches this structure both by itself and after a learned potential has taken the relaxation's first steps. No distortion of lower symmetry was looked for, except any that an order of spins or orbitals brings, so the crystal may be unstable against one.", "The strongest bonds, judged by their lengths, form layers, and the shortest contact between those is H–O at 1.63 Å. Between atoms other than H it is O–O at 2.59 Å.", "No moments survive from a start with parallel spins.", "The band gap is indirect, from a point near k = (0.25, 0.5, 0.3) to the zone-boundary point k = (0.5, 0, 0). The least direct gap lies at the zone-boundary point k = (0.5, 0, 0). Here k is in the reciprocal axes of the conventional cell."]}, "run_times": {"relaxation_and_ground_state": ["The learned potential PET-MAD, first guess at the structure, which DFT may not use (64 atoms): 21 s on 4 vCPUs (Intel Xeon).", "r²SCAN+rVV10 single point, 2 runs (64 atoms, 18 k-points, spin-polarised): 13 to 15 s each on 16 vCPUs (AMD EPYC).", "r²SCAN+rVV10 relaxation, 5 runs (64 atoms): from 13 s (18 k-points, 2 steps) to 29 s (18 k-points, 13 steps) on 16 vCPUs (AMD EPYC), summing to 1.8 min.", "r²SCAN+rVV10 single point with band energies, 2 runs (64 atoms, 18 k-points): 13 s (bands at 15 k-points) and 26 s (bands at 58 k-points) on 16 vCPUs (AMD EPYC).", "Together these used 48 vCPU-minutes."]}}